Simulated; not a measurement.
{"property": "core-level binding energies and their shifts (XPS)", "surface": "α-cristobalite SiO₂(101) with 4.9 single silanols per nm²", "species": "What this step leaves on the surface.", "step": "Co-reactant's ligand exchange, on α-cristobalite SiO₂(101) with 4.9 single silanols per nm²: first SiCl₄ binds at O–H and loses Cl as HCl; and in this step H₂O replaces the grafted group's Cl with OH, releasing HCl", "equation": "O–SiCl₃* + H₂O → O–SiCl₂(OH)* + HCl", "notation": "A star marks what is bound to the surface. The atoms before a grafted atom count the surface's hydrogens that its ligands have taken, and it may be bonded to more.", "molecules": ["SiCl₄, silicon tetrachloride", "H₂O, water", "HCl, hydrogen chloride"], "structure_from": "r²SCAN+rVV10 in our DFT code relaxed it, after a search with a learned potential. In that functional the step's energy is -0.49 eV, where a negative one is downhill. That doesn't show that the step occurs, and the product may have lower forms.", "series": ["Core levels after a step on several surfaces: first SiCl₄ binds at X–H and loses Cl as HCl; and in this step H₂O replaces the grafted group's Cl with OH, releasing HCl, changing the surface", "Core levels after a step on α-cristobalite SiO₂(101) with 4.9 single silanols per nm²: first MCl₄ binds at O–H and loses Cl as HCl; and in this step H₂O replaces the grafted group's Cl with OH, releasing HCl, changing the central atom M", "Core levels after a step on α-cristobalite SiO₂(101) with 4.9 single silanols per nm²: first SiL₄ binds at O–H and loses L as HL; and in this step H₂O replaces the grafted group's L with OH, releasing HL, changing the ligand L", "Core levels after a step on α-cristobalite SiO₂(101) with 4.9 single silanols per nm²: first a precursor of Si binds at O–H and loses Cl as HCl; and in this step H₂O replaces the grafted group's Cl with OH, releasing HCl, changing the rest of the precursor", "Core levels after a step on α-cristobalite SiO₂(101) with 4.9 single silanols per nm²: first SiCl₄ binds at O–H and loses Cl as HCl; and in this step HY replaces the grafted group's Cl with Y, releasing HCl, changing the molecule HY", "Core levels after a step on α-cristobalite SiO₂(101) with 4.9 single silanols per nm²: H₂O replaces one Cl of grafted SiCl₄ after another, changing the number of ligands already replaced"], "slab": "The slab was cut from the bulk crystal, with two sheets of tetrahedra. Its lowest layers are held at the bulk's places, and their cut bonds are capped with H. Its top was annealed with the learned potential PET-MAD-S 1.6, and r²SCAN+rVV10 then chose among several forms. Here its cell has 65 O, 33 Si, 16 H and 2 Cl in all, on 1.63 nm², which makes 0.61 of the added species per nm².", "definition": "A binding energy is the energy that takes one electron out of that atom's core shell, with the other electrons relaxed and the nuclei held, as in the main line of an X-ray photoelectron spectrum (XPS). It counts from the clean face's vacuum level, with the substrate's own lines held where they are on the clean face, as spectra are aligned in practice. A measured spectrum counts from the sample's Fermi level, and so lies several eV lower, so it's the distances between the lines here, the substrate's included, that compare with one. A shift is this line less the other, so that a positive one is a higher binding energy. Its initial-state part is the change in the depth of the shell's Kohn–Sham level without a hole, and its final-state part is the rest, which is negative where the hole is better screened. Satellites, multiplets and vibrations are left out.", "method": "Plane-wave PAW DFT in VASP 6.6.1, in r²SCAN, HSE06 and PBEsol, all on that one structure, with a cutoff of 450 eV, real-space projectors, Gaussian smearing of 0.05 eV, the Γ point, and the Coulomb kernel cut off across the vacuum. The PAW files are O, Si_GW, H and Cl_GW. Each energy is the difference of two self-consistent total energies, with and without the hole (ΔSCF). The hole is spherical and has no spin, and the rest of the core is frozen. The runs have no spin. The electron leaves the slab. Our own classical correction turns the thin slab, with a hole in every cell, into a thick solid with one hole. It treats the hole as a charge in a layered dielectric (after Komsa and Pasquarello, Phys. Rev. Lett. 110, 095505, 2013), whose permittivity is the slab's own answer to a field in r²SCAN. With a hole the bands' fillings are held, with few or no empty bands, so VASP's warnings of too few bands and of their order are expected. The energy is minimised until a step gains under 3 meV, or for at most 16 steps (twice, if those still gain over 30), in PBEsol from the ground state's orbitals, and then in each other functional from the last one's. That aims at the state which grows out of the ground state, though where the hole pulls an empty level down, electrons can drift into it. Charges are Bader's, from critic2, and count the hole's own. They're only a rough guide to a shift, since a hole makes its atom's basin swell, and the border between two atoms of one element moves easily. So a species' gain of Bader electrons overstates what the hole draws from the slab, most of all where its atom is bonded to the surface. A bond here is a distance within about 0.4 Å of the sum of two covalent radii. For H that is 0.3 Å, so a line's fragment may be named without an H that bridges to the surface.", "scale": "The calculation gives only differences, so each functional is made to match one measured line of each element, which no shift depends on: Si 2p3/2 at 107.1 eV in SiH4 gas (our estimate from the 107.3 eV that Ozaki et al., 2016 give for Si 2p, which we take for the doublet's centre); Cl 2p3/2 at 207.39 eV in HCl gas (as given by Beach, 1985); O 1s at 539.9 eV in H2O gas (as given by Ozaki et al., 2016).", "known_errors": "Our lab check was on OH, water and small molecules on oxides, half of them on TiO₂. r²SCAN missed 14 measured shifts between two lines of one element in one sample by 0.30 eV on average, or 11% of their mean size (HSE06 by 0.31 eV and PBEsol by 0.29 eV), and by 1.1 at most, and had the right sign in 14 of the 14 of 0.2 eV or more. It missed 4 distances between lines of unlike elements by 0.34 eV on average, or 0.16% (HSE06 by 0.26 eV and PBEsol by 0.53 eV), and by 0.5 at most. That met our own marks. It had no case like this one, with such a species on this sort of substrate, so these values' errors may be larger. On the molecules by which we chose the PAW files, r²SCAN's shifts differed on average from those of all-electron PySCF, whose whole core relaxes, by 0.18 eV for Si (7%; 6 molecules; 0.11 eV in the final-state part alone), 0.09 eV for Cl (3%; 7 molecules; 0.03 eV in the final-state part alone) and 0.03 eV for O (2%; 8 molecules; 0.05 eV in the final-state part alone). In tests on a few insulators and semiconductors, a line moved by 0.03 eV on average and 0.16 at most with the holes twice as far apart, at the same coverage (21 holes, in PBEsol); by 0.03 eV on average and 0.10 at most with a thicker slab (9 holes, in PBEsol); by 0.01 eV on average and 0.08 at most with a finer k-mesh (15 holes, in PBEsol); by 0.03 eV on average and 0.13 at most with a cutoff of 600 eV and exact projectors (9 holes, in r²SCAN). Between our thin slabs of one compound, the distance of the substrate's own lines from each other varies by up to about 0.4 eV (0.7 in SrTiO₃). No shift of a surface species from a free molecule was checked against measurements, and such a one also has the error of the face's vacuum level. The lines are for this coverage, and include the field of the species in the other cells. In three PBEsol tests outside metals, a quarter of the coverage moved a line by 0.14 to 0.37 eV, or 14 to 27% of the species' change to the vacuum level. A line also depends on its structure: bonds 0.02 Å shorter moved one molecule's Hf 4f by 0.22 eV.", "substrate": {"about": "Its own lines are of a hole on one atom near the clean slab's middle, which is only 4 Å under its outermost atoms, moved by their initial-state shifts to the mean of that element's atoms there.", "binding_energy_eV": {"Si 2p3/2": {"r²SCAN": 108.64, "HSE06": 108.69, "PBEsol": 108.4}, "O 1s": {"r²SCAN": 537.97, "HSE06": 537.95, "PBEsol": 537.94}}, "electronic_permittivity_in_the_slab's_middle_in_r²SCAN": 2.2, "change_of_the_vacuum_level_from_the_clean_face's_in_r²SCAN_eV": 0.1}, "lines": [{"line": "Si 2p3/2", "atom": "Si1", "which_is": "Si in Cl2HOSi, bonded to O and 2 Cl, and to O of the surface", "atoms_like_it_with_itself": 1, "bond_lengths_ang": {"O": [1.62], "Cl": [2.02, 2.03], "surface O": [1.6]}, "height_over_the_clean_face's_outermost_heavy_atom_ang": 1.2, "binding_energy_eV": {"r²SCAN": 109.1, "HSE06": 109.16, "PBEsol": 108.85}, "shifts": [{"from": "the substrate's own line", "eV": {"r²SCAN": 0.45, "HSE06": 0.47, "PBEsol": 0.45}, "initial-state_part_in_r²SCAN_eV": 0.59, "final-state_part_in_r²SCAN_eV": -0.14}, {"from": "free SiCl4's Si bonded to 4 Cl", "eV": {"r²SCAN": -1.1, "HSE06": -1.11, "PBEsol": -1.13}, "initial-state_part_in_r²SCAN_eV": -0.85, "final-state_part_in_r²SCAN_eV": -0.25}], "in_r²SCAN": {"bader_charge_without_and_with_the_hole_e": [3.09, 2.96], "species'_gain_of_bader_electrons_with_the_hole": 0.23, "correction_for_the_hole's_images_already_included_eV": 2.2}}, {"line": "Cl 2p3/2", "atom": "Cl2", "which_is": "Cl in Cl2HOSi, bonded to Si", "atoms_like_it_with_itself": 2, "bond_lengths_ang": {"Si": [2.03]}, "height_over_the_clean_face's_outermost_heavy_atom_ang": 2.0, "binding_energy_eV": {"r²SCAN": 205.9, "HSE06": 205.91, "PBEsol": 205.85}, "shifts": [{"from": "free SiCl4's Cl bonded to Si", "eV": {"r²SCAN": -0.82, "HSE06": -0.81, "PBEsol": -0.85}, "initial-state_part_in_r²SCAN_eV": -0.31, "final-state_part_in_r²SCAN_eV": -0.51}], "in_r²SCAN": {"bader_charge_without_and_with_the_hole_e": [-0.75, 0.05], "species'_gain_of_bader_electrons_with_the_hole": 0.1, "correction_for_the_hole's_images_already_included_eV": 2.25}}, {"line": "O 1s", "atom": "O3", "which_is": "O in Cl2HOSi, bonded to H and Si", "atoms_like_it_with_itself": 1, "bond_lengths_ang": {"H": [0.98], "Si": [1.62]}, "hydrogen_bonds": ["accepted from O, 1.91 Å from the H", "donated to O, 1.86 Å from the H"], "height_over_the_clean_face's_outermost_heavy_atom_ang": 1.3, "binding_energy_eV": {"r²SCAN": 538.53, "HSE06": 538.53, "PBEsol": 538.5}, "shifts": [{"from": "the substrate's own line", "eV": {"r²SCAN": 0.56, "HSE06": 0.58, "PBEsol": 0.56}, "initial-state_part_in_r²SCAN_eV": 0.22, "final-state_part_in_r²SCAN_eV": 0.34}, {"from": "free H2O's O bonded to 2 H", "eV": {"r²SCAN": -1.37, "HSE06": -1.37, "PBEsol": -1.4}, "initial-state_part_in_r²SCAN_eV": 0.8, "final-state_part_in_r²SCAN_eV": -2.17}], "in_r²SCAN": {"bader_charge_without_and_with_the_hole_e": [-1.48, -0.86], "species'_gain_of_bader_electrons_with_the_hole": 0.13, "correction_for_the_hole's_images_already_included_eV": 2.19}}, {"line": "O 1s", "atom": "O4", "which_is": "surface O bonded to Si, and to Si of the species", "atoms_like_it_with_itself": 1, "bond_lengths_ang": {"Si": [1.61], "species Si": [1.6]}, "height_over_the_clean_face's_outermost_heavy_atom_ang": -0.4, "binding_energy_eV": {"r²SCAN": 538.18, "HSE06": 538.14, "PBEsol": 538.14}, "shifts": [{"from": "the substrate's own line", "eV": {"r²SCAN": 0.2, "HSE06": 0.19, "PBEsol": 0.2}, "initial-state_part_in_r²SCAN_eV": 0.22, "final-state_part_in_r²SCAN_eV": -0.02}], "in_r²SCAN": {"bader_charge_without_and_with_the_hole_e": [-1.63, -0.92], "correction_for_the_hole's_images_already_included_eV": 2.07}}], "agreement_of_the_functionals": {"shifts_whose_sign_they_agree_on": 6, "shifts_whose_sign_they_disagree_on": 0, "their_mean_span": "0.03 eV, or 3% of the shifts' mean size"}, "clean_face's_top_atoms'_binding_energies_in_r²SCAN_eV": ["O bonded to H and Si, 0.3 Å deep: 538.52", "Si bonded to 4 O, 1.4 Å deep: 108.74", "O bonded to 2 Si, 1.3 Å deep: 538.13", "Si bonded to 4 O, 1.8 Å deep: 108.64", "O bonded to 2 Si, 1.9 Å deep: 538.04", "Si bonded to 4 O, 2.3 Å deep: 108.73", "O bonded to 2 Si, 2.9 Å deep: 537.98", "Si bonded to 4 O, 2.9 Å deep: 108.63"], "structure": {"about": "In Å, with z along the outward normal. The atoms with lines are numbered, and the rest of the species and the slab's nearest atoms follow.", "cell_ang": [[12.857, 0.0, 0.0], [-2.052, 12.692, 0.0], [0.0, 0.0, 21.0]], "atoms": ["Si1 0.00 0.00 0.00", "Cl2 0.76 -1.69 0.83", "O3 1.05 1.23 0.14", "O4 -0.34 -0.29 -1.54", "Cl -1.70 0.57 0.94", "H 1.95 0.99 -0.16", "Si -0.33 -0.93 -3.01", "O 3.32 0.14 -1.08", "H 0.19 2.76 -0.62", "H 3.44 -0.81 -0.95", "O 0.29 0.17 -4.03", "O -1.82 -1.36 -3.43", "O 0.56 -2.27 -3.04", "O 2.26 1.61 -2.93", "O -0.47 3.31 -1.08", "Si 3.59 0.76 -2.57", "H -2.87 2.77 -1.06", "O -3.12 0.85 -3.07", "Si 1.07 1.59 -4.03", "Si -3.29 -0.70 -3.50"]}, "run_times": ["the ground state of a slab in VASP, in PBEsol and then r²SCAN and then HSE06, with its answer to a field (116 atoms): 1,096 s on 16 vCPUs (AMD EPYC).", "a core hole of a slab in VASP, in PBEsol and then r²SCAN and then HSE06, 4 runs (116 atoms): 538 to 748 s each on 16 vCPUs (AMD EPYC, Intel Xeon)."]}